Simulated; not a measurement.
{"formula": "Ba3In2WO9", "space_group": "Immm", "property": "elastic stiffness", "method": {"name": "r²SCAN, from the stresses under strains of about 1% with the atoms relaxed, at 0 K", "program": "dft", "known_error": "In our tests of r²SCAN on semiconductors and insulators without moments, the bulk modulus was typically 6% from the measured one (167 crystals), and the shear modulus 4%, mostly too high (57)."}, "notes": ["The constants are the independent ones, in Voigt's notation, with x along a and y in the plane of a and b.", "The first three moduli are a polycrystal's, as Hill's means of Reuss's and Voigt's bounds, and they give the sound speeds and the Debye temperature. The hydrostatic bulk modulus is a single crystal's, in the limit of zero pressure. The minimum conductivity is Cahill's estimate of what vibrations alone would carry in the same solid fully disordered, at high temperature, and isn't the crystal's.", "An elastically stable crystal can still have unstable vibrations.", "The values leave out spin–orbit coupling.", "The remaining notes are on the crystal's structure and ground state.", "The gap in r²SCAN is typically 20 to 30% too narrow, by our tests."], "caution": "The crystal's structure or ground state is in some doubt; see the notes after the results.", "structure": {"cell": {"a": 5.891, "b": 8.334, "c": 17.685}, "sites": [["Ba", "4g", 0, 0.234, 0], ["Ba", "8l", 0, 0.2586, 0.3383], ["In", "2b", 0, 0.5, 0.5], ["In", "2c", 0.5, 0.5, 0], ["In", "4i", 0, 0, 0.1701], ["W", "4j", 0.5, 0, 0.3332], ["O", "4h", 0, 0.2424, 0.5], ["O", "8l", 0, 0.2694, 0.1714], ["O", "8m", 0.2495, 0, 0.0872], ["O", "8m", 0.2636, 0, 0.2563], ["O", "8m", 0.2713, 0, 0.4095]], "relaxed_in": "r²SCAN", "starting_structure": "a calculated one from the Materials Project"}, "values": {"bulk_modulus_GPa": 142, "shear_modulus_GPa": 77.0, "young_modulus_GPa": 196, "poisson_ratio": 0.27, "elastically_stable": true, "elastic_constants_GPa": {"C11": 247, "C12": 90.1, "C13": 90.6, "C22": 243, "C23": 89.0, "C33": 245, "C44": 77.4, "C55": 77.6, "C66": 74.6}, "density_g_per_cm3": 7.42, "hydrostatic_bulk_modulus_GPa": 142, "bulk_modulus_bounds_GPa": [142, 142], "shear_modulus_bounds_GPa": [77.0, 77.0], "universal_anisotropy_index": 0.0, "bulk_over_shear_modulus": 1.84, "young_moduli_along_x_y_z_GPa": [198, 196, 197], "linear_compressibilities_along_x_y_z_per_TPa": [2.31, 2.39, 2.35], "longitudinal_sound_speed_km_per_s": 5.74, "transverse_sound_speed_km_per_s": 3.22, "mean_sound_speed_km_per_s": 3.59, "debye_temperature_K": 438, "minimum_lattice_thermal_conductivity_W_per_m_K": 1.1}, "ground_state": {"method": "r²SCAN", "program": "dft", "energy_above_hull_meV_per_atom": 0, "magnetic_order": "none"}, "notes_on_the_results": {"notes": ["The remaining notes are on the crystal's structure and ground state.", "Learned potentials relaxed some other structures of this formula and put them higher, and DFT didn't calculate them, so one may still be lower."]}, "run_times": {"this_property": ["r²SCAN relaxation in a fixed cell for the elastic constants, 7 runs (30 atoms, 48 k-points): from 17 s (2 steps) to 40 s (6 steps) on 16 vCPUs (AMD EPYC), summing to 3.6 min."]}}